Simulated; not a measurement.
{"formula": "PbAs2O6", "space_group": "P-31m", "property": "point defect", "of": {"defect": "W on As's site"}, "method": {"name": "HSE06 supercell at one k-point, with the atoms held where r²SCAN left them after a search in PBEsol, and corrected for its size", "program": "VASP 6.6.1, with our DFT code for the band gap and the permittivities, and pydefect 0.10.1 for the correction"}, "notes": ["Charges from +1 to −1 were calculated, in a supercell of 72 atoms whose images lie 9.8 Å apart. There, at one mean-value k-point, away from Γ, VASP relaxed nine defect structures with PBEsol, and then, with r²SCAN, the best at each charge that the defect held. A relaxation stops, often at its first step in the second functional, once it is predicted to gain under 4 meV more in the first or 8 meV in the second, and that gain is counted. One that runs out of steps may have up to 50 meV left. The size correction (after Kumagai and Oba) uses a static permittivity of 15 to 26 by axis.", "Where W has a partly filled d or f shell, its levels are less sure, since its structures and spins come from semilocal functionals, and a hybrid too can misplace such a shell.", "Only the nearest neighbours are listed, so longer bonds may be left out.", "The remaining notes are on the crystal's structure and ground state.", "The gap in r²SCAN is typically 20 to 30% too narrow, by our tests.", "With spin–orbit coupling a gap in r²SCAN is usually too narrow, so it needn't be nearer the real one than the gap without."], "caution": "Some of these results are doubtful; see the notes after them.", "values": {"host_band_gap_eV": 3.86, "stable_charges": [1, 0, -1], "transition_levels": [{"charges": "+1/0", "above_valence_band_eV": 2.1, "below_conduction_band_eV": 1.76}, {"charges": "0/-1", "above_valence_band_eV": 3.67, "below_conduction_band_eV": 0.19}]}, "structure": {"cell": {"a": 4.889, "c": 5.528}, "sites": [["Pb", "1a", 0, 0, 0], ["As", "2d", "1/3", "2/3", 0.5], ["O", "6k", 0.3841, 0, 0.3127]], "relaxed_in": "r²SCAN", "starting_structure": "a calculated one from the Materials Project"}, "ground_state": {"method": "r²SCAN", "program": "our DFT code", "energy_above_hull_meV_per_atom": 0, "magnetic_order": "none"}, "notes_on_the_results": {"notes": ["VASP then ran HSE06 on three of the defect's structures and on the perfect cell, with the atoms held. Those are the states that were stable in r²SCAN or might become so, with any other spin that lay lowest in PBEsol but that neither of the two could hold, and the hybrid hasn't tested any other charge. The valence-band top is the perfect cell's highest level, moved by r²SCAN's step from its k-point to the true top, and the gap of 3.9 eV is HSE06's by our DFT code. These values leave out spin–orbit coupling, which narrows the ground state's gap by 0.17 eV.", "As the Fermi level rises through the gap, the defect's charge goes from +1 to 0, then −1. (+1/0) lies 2.10 eV above the valence-band top and 1.76 eV below the conduction-band bottom. (0/−1) lies 3.67 eV above the valence-band top and 0.19 eV below the conduction-band bottom.", "Counting from the valence-band top, the study from r²SCAN's energies, in the same gap, has (+1/0) at 2.24 eV; (0/−1) at 3.40 eV.", "At a charge of +1, it has 6 O at 1.92 Å, where As had 6 O at 1.84 Å. At a charge of 0, with one unpaired electron and 87% of the atoms' spin on one W, it has 6 O at 1.96 Å, where As had 6 O at 1.84 Å. At a charge of −1, it has 6 O at 1.83 to 2.00 Å, where As had 6 O at 1.84 Å.", "In the study in r²SCAN, the last electron at a charge of −1 is bound hardly more deeply, if at all, than one that traps itself in the perfect crystal, which gains 0.31 eV with its self-interaction avoided. So it may belong or pass to the host, and that charge may not be stable. In such a compound of Pb, HSE06's gap may be too wide as well as too narrow, and the levels' depths err with it."], "on_the_method": {"known_error": "Twenty donors' levels were 0.13 eV from measured ones on average, but the eight deeper than 0.1 eV were 0.3 off and the worst 1.2."}}, "run_times": {"this_property": ["Our DFT code, r²SCAN single point (9 atoms, 81 k-points): 6 s on 4 vCPUs (Intel Xeon).", "Our DFT code, HSE06 single point with band energies (9 atoms, 4×4×4 k-mesh, bands at 1 k-point): 9 s on 16 vCPUs (Intel Xeon).", "Our DFT code, r²SCAN single point with band energies (9 atoms, 6×6×6 k-mesh, bands at 4 k-points): 6 s on 4 vCPUs (Intel Xeon).", "Our DFT code, r²SCAN DFPT Γ-point phonons, permittivity and Born charges with their ground state (9 atoms, 81 k-points, further k-points of its own for the field's response): 8 s on 16 vCPUs (AMD EPYC).", "pydefect, finite-size charge corrections, 10 runs: 2 to 3 s each on 4 vCPUs, summing to 29 s.", "Its runs, timed or not, include those on the perfect crystal, and the semilocal search for the defect's structures."]}}